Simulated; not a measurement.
{"formula": "LiCe2Cl6", "space_group": "P2_1/c", "property": "magnetic ground state among collinear orders", "method": {"name": "r²SCAN+U (U = 1 eV on Ce)", "program": "dft", "known_error": "On oxides and halides of Ce and uranium we have tested it on only two measured magnets, which are too few to give its error."}, "notes": ["The moments are spins alone, and a site's is that within a sphere whose radius is about 0.4 of its atom's shortest bond.", "The polarisation is averaged over about 0.1 eV.", "The electrons with a U may settle in several states, and this is the lowest that a search found in this cell. The moment on Ce is the spin alone, without the orbital moment, which opposes the spin and is usually larger."], "caution": "Some of these results are doubtful; see the notes after them.", "values": {"magnetic_order": "ferromagnetic", "kind_of_order_is_decided_in_this_method": false, "net_moment_μB_per_formula_unit": 3.0, "magnetisation_T": 0.16, "site_moments_μB": {"Ce": 1.43}, "spin_polarisation_at_fermi_level_percent": 100, "whole_band_gap_of_the_insulating_spin_eV": 5.76, "list_of_orders": [{"order": "parallel spins", "energy_meV_per_magnetic_atom": 0}, {"order": "spins opposed in none of the Ce–Ce pairs at 4.65 Å, none at 4.87 Å, all at 5.00 Å, all at 5.32 Å, all at 5.88 Å and none at 5.98 Å", "energy_meV_per_magnetic_atom": 1.9}, {"order": "spins opposed in none of the Ce–Ce pairs at 4.65 Å, all at 4.87 Å, none at 5.00 Å, all at 5.32 Å, none at 5.88 Å and all at 5.98 Å", "energy_meV_per_magnetic_atom": 3.5}, {"order": "spins opposed in half of the Ce–Ce pairs at 4.65 Å, all at 4.87 Å, none at 5.00 Å, half at 5.32 Å, half at 5.88 Å and half at 5.98 Å", "energy_meV_per_magnetic_atom": 3.9}]}, "structure": {"cell": {"a": 6.345, "b": 7.644, "c": 11.024, "beta": 123.95}, "sites": [["Li", "2a", 0, 0, 0], ["Ce", "4e", 0.2873, 0.116, 0.7454], ["Cl", "4e", 0.134, 0.031, 0.2532], ["Cl", "4e", 0.2121, 0.688, 0.0596], ["Cl", "4e", 0.3897, 0.1635, 0.0574]], "relaxed_in": "r²SCAN+U (U = 1 eV on Ce)", "starting_structure": "a calculated one from the Alexandria database"}, "ground_state": {"method": "r²SCAN+U", "program": "dft", "energy_above_hull_meV_per_atom": 0}, "notes_on_the_results": {"notes": ["By their coarse meshes of k-points, the list's energies can be several meV off.", "The magnetic order is undecided, since the lowest states are too close to rank with confidence. One of them has opposed spins and no net moment, and the values are for another. The pairs that Cl bridges at over 140° are Ce–Cl–Ce at 5.88 to 6.35 Å (140 to 151°).", "This is the lowest state found from 14 collinear starts. The list's distances and energies, per Ce, are from rougher runs with fewer k-points, on the structure relaxed from parallel spins. With the full k-points, and relaxed only where that promised a gain, the best other state lies 1.7 meV per Ce higher. The list leaves out further states, from +4.5 up.", "It is a half-metal, with its gap in the minority spin.", "The crystal comes out as a metal with its U, which suits insulators: a U favours moments, and an order of charges or orbitals that would open a gap can be missed."]}}